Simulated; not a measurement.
{"formula": "CeO2", "space_group": "Fm-3m", "property": "infrared spectrum", "method": {"name": "r²SCAN, from the harmonic vibrations at Γ and the Born charges", "program": "dft", "known_error": "In our tests of r²SCAN on 200 measured infrared and Raman lines of 41 crystals, half of the frequencies were within 1.6% and nine in ten within 7%, soft ones worst, but no intensity was compared with a measurement."}, "notes": ["By symmetry, the optical modes are T2g, seen in Raman spectra alone; and T1u, seen in infrared spectra alone.", "The lines are at their harmonic, transverse frequencies. Stability away from Γ wasn't calculated. Intensities are areas, averaged over directions and for a mole of the formula as it's written. A relative one has the largest as 100, and is null where symmetry forbids the line. Only the main shares of the kinetic energy are given.", "The remaining notes are on the crystal's structure and ground state.", "The gap in r²SCAN is typically 20 to 30% too narrow, by our tests."], "structure": {"cell": {"a": 5.438}, "sites": [["Ce", "4a", 0, 0, 0], ["O", "8c", 0.25, 0.25, 0.25]], "relaxed_in": "r²SCAN", "starting_structure": "a measured one from the Crystallography Open Database"}, "values": {"infrared_active_lines": 1, "strongest_line_cm-1": 267, "its_intensity_km_per_mol": 3684, "total_intensity_km_per_mol": 3684, "highest_polar_longitudinal_frequency_cm-1": 542, "lines": [{"frequency_cm-1": 267, "symmetry": "T1u", "relative_intensity": 100, "raman_active": false, "kinetic_energy": "O 81%, Ce 19%"}, {"frequency_cm-1": 435, "symmetry": "T2g", "relative_intensity": null, "raman_active": true, "kinetic_energy": "O 100%"}]}, "measured": ["The measured highest Raman-active phonon that isn't an LO mode is 465 cm⁻¹, by Raman spectroscopy (quoted by Wachtel et al., Advanced Materials, 2018).", "A measured frequency includes anharmonicity, which a harmonic one leaves out, and a mode that the measurement doesn't see can lie higher.", "Measured: zone-centre LO phonon 585 cm⁻¹ (fluorite).", "Measured: zone-centre LO phonon 597 cm⁻¹ (F1u mode).", "Measured: zone-centre LO phonon 597 cm⁻¹ (fluorite)."], "ground_state": {"method": "r²SCAN", "program": "dft", "energy_above_hull_meV_per_atom": 0, "magnetic_order": "none"}, "notes_on_the_results": {"notes": ["The measured lines, matched by symmetry and order, are as quoted by Malakkal et al. (PMC6474893).", "The Born charges, as means over directions and each element's atoms, are 5.73 for Ce and −2.86 for O. A flat surface's strongest phonon polariton, at which the permittivity is −1, lies at 516 cm⁻¹."]}, "run_times": {"this_property": ["r²SCAN DFPT Γ-point phonons, permittivity and Born charges with their ground state (3 atoms, 7×7×7 k-mesh, 8×8×8 k-mesh for the field's response in a reduced basis): 2.2 min on 4 vCPUs (Intel Xeon)."]}}